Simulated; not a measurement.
{"formula": "Ta2NiAl3", "space_group": "R-3m", "property": "optical response and colour of a metal", "method": {"name": "r²SCAN", "program": "dft", "known_error": "In our tests on 21 metals, its reflectance near 633 nm missed the measured one by 4 percentage points in the median, but by 19 to 28 in copper, TiN and AuAl₂, and in an earlier test by 38 in VN."}, "notes": ["The spectrum is that of independent particles, without local fields or spin–orbit coupling. The free electrons' damping isn't calculated, but taken as 0.1 eV. The transitions between bands are smeared by 0.1 eV, and their lifetimes, which would smooth peaks and dips, are left out.", "A reflectance is a flat surface's at normal incidence, and the colour is that of its mirror reflection in daylight. They and ε are means over polarisations. The film is free-standing and has that mean ε, and the sunlight is AM1.5G. The sphere is far smaller than the wavelength, and a value for a range is a mean over photon energy. The dip is the lowest clear local minimum from 390 to 750 nm, and its place is only rough.", "The lowest plasmon is taken as the first energy at which ε₁ rises through zero with an ε₂ under 2, or under 5 if that zero is sharp. The strongest peak of energy loss can lie far higher. Over 8 eV ε₁ often grazes zero, so the plasmon can be many eV wide, and another zero could have counted. Its energy hasn't been tested against measurement."], "values": {"unscreened_plasma_energy_of_free_electrons_eV": 3.55, "least_unscreened_plasma_energy_over_polarisations_eV": 3.43, "polarisation_of_plasmon_and_onset": "none, as they are those of the mean ε", "lowest_plasmon_eV": 19.63, "interband_onset_eV": null, "reflectance_percent": {"450 nm": 52, "550 nm": 47, "633 nm": 49, "650 nm": 49}, "permittivity_at_633_nm": {"ε1": 5.1, "ε2": 20}, "dip_in_reflectance": {"wavelength_nm": 530, "reflectance_percent": 46}, "interband_ε2": {"0.5 eV": 53, "0.75 eV": 28, "1 eV": 32, "1.25 eV": 30, "1.5 eV": 27, "2 eV": 20, "3 eV": 16, "5 eV": 11}, "colour_CIELAB": {"L*": 75, "a*": 3, "b*": -3, "C*": 5}, "sunlight_absorbed_by_an_opaque_piece_percent": 46, "daylight_through_a_10_nm_film_percent": 24, "width_of_hyperbolic_range_eV": 0.0, "absorption_of_a_small_sphere_in_water_um2_per_um3": {"400 to 700 nm": 12, "700 to 1350 nm": 5.2}, "mean_interband_ε2_from_800_to_2500_nm": 31}, "structure": {"cell": {"a": 5.078, "c": 11.777}, "sites": [["Ta", "6c", 0, 0, 0.3776], ["Ni", "3a", 0, 0, 0], ["Al", "9d", 0.5, 0, 0.5]], "relaxed_in": "r²SCAN", "starting_structure": "a calculated one, made by putting other elements into a structure from the Materials Project or the Crystallography Open Database and relaxing it with the learned potential PET-OMat"}, "ground_state": {"method": "r²SCAN", "program": "dft", "energy_above_hull_meV_per_atom": 11, "magnetic_order": "none"}, "notes_on_the_results": {"notes": ["The free electrons' plasma energy is 3.55 eV (3.4 across c and 3.8 along c). The mean ε₁ first rises through zero at 0.75 eV, but with an ε₂ of 31 that is too damped to count as a plasmon. The lowest zero that is sharp, or has little loss, is the plasmon at 19.63 eV.", "Up to 8 eV, the mean ε₂ of the transitions between bands has a local peak of 11 at 6.9 eV. It is already over 1 at 0.3 eV, the lowest energy that is looked at, so no onset is given. A clear window, in which it stays under 1 just above the plasmon, is looked for only where the plasmon lies under 5 eV.", "At 633 nm, depending on the polarisation, it reflects 46% across c and 56% along c, a contrast of 9 points by the unrounded values.", "The absorption of a small sphere of it in water has no strong, clear peak between 0.5 and 5 eV, but rises to 45 μm² per μm³ by 5 eV. The sphere's plasmon needs ε₁ near −3.5 and a small ε₂.", "From 2.63 eV to 3.31 eV, ε₁ is negative for one polarisation and positive for another, and that is the widest of several such stretches. But to count as hyperbolic it has to be larger in size than ε₂ in both, and no such range is 0.05 eV wide. Within that stretch it comes nearest at 2.96 eV, where ε is 4.2 + 15i across c and −8.7 + 19i along c.", "The remaining notes are on the crystal's structure and ground state.", "The crystal lies 11 meV per atom above another structure of this formula, one from Alexandria in space group P6_3/mmc."]}, "run_times": {"this_property": ["r²SCAN single point with independent-particle optics (6 atoms, 9×9×9 k-mesh, 43 empty bands, k·p interpolation between the k-points): 3.2 min on 4 vCPUs (AMD EPYC)."]}}